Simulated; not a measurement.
{"material": "amorphous Ta₃₈Si₃₀Zr₂₂Y₁₀ oxide", "nominal_atomic_percent": {"O": 68.15, "Si": 9.55, "Ta": 12.1, "Y": 3.18, "Zr": 7.01}, "how_its_cells_were_made": "The learned potential PET-MAD-S 1.6 cooled 6 melts of about 100 atoms (starting temperature 4200 to 4400 K) at 92 to 98 K/ps, with its pressure corrected to DFT's, to 45% of their starting temperature, and then to 300 K in a few ps. VASP, in r²SCAN+rVV10 without spin, then relaxed each glass's atoms and volume at 0 K. Springs kept the hot anions from pairing. So fast a quench leaves more disorder than a real glass has, and the composition may really crystallise or unmix.", "cell": "Number 1 of 6. One cell's values scatter about the glass's.", "atoms_in_the_cell": {"O": 71, "Si": 10, "Ta": 13, "Y": 3, "Zr": 7}, "structure": {"method": "A learned potential's quench, last relaxed in r²SCAN+rVV10 by our DFT code.", "cubic_cell_side_angstrom": 11.336, "positions_angstrom": {"O": [[6.3, 3.44, 0.52], [1.62, 9.73, 7.9], [1.21, 3.1, 5.63], [10.11, 10.77, 9.32], [7.11, 8.51, 0.62], [10.94, 10.37, 1.65], [8.38, 1.27, 3.73], [11.19, 8.16, 9.0], [7.45, 7.32, 3.07], [3.54, 3.33, 0.65], [0.09, 2.8, 3.46], [2.8, 8.71, 5.38], [6.28, 10.66, 5.25], [10.26, 7.73, 3.1], [9.84, 1.57, 1.4], [7.52, 4.57, 2.92], [1.66, 7.89, 1.36], [1.6, 9.86, 3.4], [8.09, 8.05, 9.34], [3.74, 11.0, 6.79], [8.47, 3.66, 5.27], [9.88, 2.87, 10.13], [3.73, 7.06, 2.65], [5.17, 8.17, 4.42], [7.87, 5.83, 10.77], [5.95, 2.73, 9.26], [5.76, 10.05, 2.08], [10.32, 7.95, 0.35], [1.92, 4.47, 2.44], [8.59, 9.71, 3.31], [0.05, 6.06, 7.03], [4.3, 8.18, 0.52], [2.45, 7.59, 9.17], [3.51, 10.77, 9.4], [7.38, 0.62, 1.69], [3.73, 2.94, 6.9], [3.31, 4.59, 9.01], [1.35, 9.65, 10.56], [1.42, 6.42, 4.45], [10.66, 0.29, 3.84], [3.22, 2.05, 9.78], [2.04, 1.15, 3.76], [3.02, 4.64, 4.87], [9.69, 4.11, 7.47], [0.84, 3.85, 8.34], [5.21, 5.49, 4.39], [2.91, 5.84, 0.37], [6.01, 9.56, 9.92], [2.78, 11.27, 1.48], [5.33, 2.48, 4.34], [5.16, 0.81, 11.34], [10.66, 5.06, 4.27], [1.34, 10.99, 5.77], [6.14, 0.44, 8.08], [0.95, 4.08, 0.1], [3.99, 10.83, 3.92], [10.24, 1.88, 6.03], [6.17, 4.4, 6.45], [8.85, 7.4, 5.13], [7.8, 1.0, 10.03], [1.72, 1.14, 7.82], [8.87, 10.5, 0.3], [5.98, 6.26, 1.04], [0.58, 1.05, 10.76], [8.03, 2.15, 7.55], [9.32, 4.51, 1.12], [0.09, 8.75, 5.35], [5.13, 8.94, 7.23], [3.8, 6.4, 6.78], [10.55, 5.5, 9.51], [5.37, 6.72, 9.36]], "Si": [[2.62, 11.16, 3.07], [2.18, 11.06, 7.22], [10.96, 4.89, 8.03], [1.43, 9.5, 4.99], [2.36, 4.4, 0.89], [1.32, 8.79, 9.18], [8.71, 8.14, 3.65], [9.08, 2.9, 6.56], [7.07, 1.63, 8.73], [3.14, 7.26, 1.13]], "Ta": [[1.16, 4.36, 4.19], [11.31, 8.6, 1.73], [6.8, 7.38, 10.48], [4.76, 3.81, 5.44], [2.46, 2.88, 8.23], [5.06, 10.33, 8.52], [7.25, 4.91, 1.09], [4.75, 9.73, 5.44], [10.48, 4.33, 10.97], [3.72, 6.34, 8.59], [0.39, 1.44, 4.82], [4.89, 2.51, 10.83], [9.24, 0.1, 2.44]], "Y": [[9.29, 3.22, 3.22], [7.31, 5.57, 4.93], [6.19, 0.64, 3.53]], "Zr": [[2.23, 0.11, 10.91], [6.77, 10.63, 0.36], [9.88, 0.85, 10.69], [5.65, 8.09, 2.24], [9.72, 9.01, 10.01], [3.51, 6.68, 4.68], [10.89, 6.84, 5.28]]}}, "density": {"method": "The volume that VASP's r²SCAN+rVV10 gave after the learned potential's quench.", "known_error": "It was 4% from the measured density (root mean square) in 45 oxide glasses and dense films.", "g_per_cm3": 5.33}, "thermal_conductivity": {"method": "Calculated by the harmonic theory of Allen and Feldman, in r²SCAN+rVV10 without spin, by our plane-wave PAW DFT code. That relaxed the cell's atoms again at its volume, to 0.003 eV/Å, and found its force constants by perturbation theory, at 500 eV and Γ. They were interpolated to 4×4×4 wavevectors, with the long-ranged forces of the Born charges. A mode's diffusivity sums its couplings to the others by the heat flux, and we gave that sum's delta function a Gaussian's standard deviation of 1.1 meV, which is four spacings of the lower half of the modes. The modes have Bose–Einstein statistics, and the structure is frozen at every temperature. Anharmonicity, the long free paths of sound waves, any electrons' heat and a film's interfaces are left out.", "known_error": "It usually reads low, and it failed its check on films. For about 55 bulk oxide glasses at room temperature, it gave a median 0.8 of the measured value, and 0.65 to 1.1 for eight in ten. About a quarter of those were measured as diffusivities, which we multiplied by our own heat capacities. For 19 oxide and nitride films the median was 0.8 too, but that range was 0.5 to 1.6, and it predicted the changes between one laboratory's films no better than assuming none. In–Zn and In–Ga–Zn oxides read 0.45 to 0.75, and no oxide of Hf or Zr could be checked. Other temperatures are nearly unchecked, and the cold values can be much lower still, as Si₃N₄'s was at 100 K.", "at_300_k_w_per_m_k": 0.634, "along_x_y_and_z_at_300_k_w_per_m_k": [0.687, 0.622, 0.593], "by_temperature_w_per_m_k": {"100 K": 0.343, "150 K": 0.455, "200 K": 0.533, "250 K": 0.59, "300 K": 0.634, "400 K": 0.693, "500 K": 0.73, "600 K": 0.753}}, "dielectric_response": {"method": "Perturbation theory in r²SCAN+rVV10 by our DFT code, on a shifted 2×2×2 mesh, with the ions' part from the harmonic modes at Γ. One soft mode can dominate that part in a cell.", "known_error": "These weren't themselves checked against measurements. In 356 oxide cells both constants were a median 2% above those of a method in VASP, whose static constant erred by about 25% against measured oxides. That one was 1.6 to 1.8 times too high for five of nine films with much La or Zr, and only 0.4 to 0.6 of the four highest measured constants, those of Nb₂O₅, SrTa₂O₆, LaLuO₃ and a bismuth borate.", "electronic_dielectric_constant": 3.48, "static_dielectric_constant": 11.0, "mean_born_charges_e": {"O": -2.14, "Si": 3.75, "Ta": 5.26, "Y": 3.9, "Zr": 4.89}}, "run_times": ["r²SCAN+rVV10 relaxation, perturbation theory with a field and Allen–Feldman sums in our DFT code (104 atoms): 916 s on 16 vCPUs (AMD EPYC)."]}